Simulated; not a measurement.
{"formula": "Mn2RuAl", "space_group": "F-43m", "property": "relaxed structure and formation energy", "method": {"name": "r²SCAN", "program": "dft", "known_error": "On magnetic metals in our tests, it missed measured formation enthalpies by 0.08 eV per atom and volumes by 2% on average. Its competing phases and elements may have used any of our builds. Put on one zero, their energies agreed within 0.13 meV per atom in nine of ten, but about one magnetic run in fifty ended in another state."}, "notes": ["A learned potential took the relaxation's first steps, and DFT finished it. No distortion of lower symmetry was looked for, except any that an order of spins or orbitals brings, so the crystal may be unstable against one.", "The hull is built from a list of measured and predicted phases of these elements, in the same method. Most of those were relaxed by a learned potential and then loosely by DFT, which in a few left the potential's cell as it was.", "In our tests the cohesive energies of 22 transition metals missed by 0.4 eV per atom on average, and a compound carries its elements' errors in proportion.", "The states at the Fermi level are averaged over about 0.1 eV.", "A label such as Mn1 counts that element's sites, in the structure's order.", "The formation energy is relative to antiferromagnetic δ-Mn (lower in r²SCAN than its usual form), hcp Ru and fcc Al.", "Our list of phases has no other structure of this formula, so none was compared.", "r²SCAN can give a metal moments that are too large, or that the real one lacks, and can choose the wrong order.", "r²SCAN's large moments on Mn made several metals' volumes over 5% too large in our tests."], "caution": "Some of these results are doubtful; see the notes after them.", "values": {"formation_energy_eV_per_atom": -0.385, "energy_above_hull_meV_per_atom": 17, "cohesive_energy_eV_per_atom": 4.47, "band_gap_eV": 0.0, "states_at_fermi_level_per_eV_per_atom": 0.34, "unenhanced_sommerfeld_coefficient_mJ_per_K2_per_mol_of_atoms": 0.79, "density_g_per_cm3": 7.12, "volume_Å3_per_atom": 13.87, "magnetic_order": "antiferromagnetic", "kind_of_order_is_decided_in_this_method": true, "net_moment_μB_per_formula_unit": 0.0, "dimensions_of_bonding": 3, "is_polar": false, "nearest_neighbours_Å": {"Mn–Al": 2.62, "Mn–Mn": 2.62, "Mn–Ru": 2.62}, "neighbours": {"Mn1": "4 Mn at 2.62 Å, 4 Al at 2.62 Å and 6 Ru at 3.03 Å", "Mn2": "4 Mn at 2.62 Å, 4 Ru at 2.62 Å and 6 Al at 3.03 Å", "Ru": "10 Mn (4 at 2.62 and 6 at 3.03 Å) and 4 Al at 2.62 Å", "Al": "10 Mn (4 at 2.62 and 6 at 3.03 Å) and 4 Ru at 2.62 Å"}, "lowest_mixture_of_other_formulas": [{"formula": "MnRuAl", "space_group": "P-3m1", "share_of_atoms": 0.75, "formation_energy_eV_per_atom": -0.537, "structure_is_from": "our own calculations"}, {"formula": "Mn", "share_of_atoms": 0.25}], "energy_above_that_mixture_meV_per_atom": 17}, "structure": {"cell": {"a": 6.054}, "sites": [["Mn", "4a", 0, 0, 0], ["Mn", "4c", 0.25, 0.25, 0.25], ["Ru", "4b", 0.5, 0.5, 0.5], ["Al", "4d", 0.75, 0.75, 0.75]], "relaxed_in": "r²SCAN", "before_relaxation": {"source": "a calculated one from the Alexandria database", "space_group": "F-43m", "cell": {"a": 5.936}, "sites": [["Mn", "4a", 0, 0, 0], ["Mn", "4c", 0.25, 0.25, 0.25], ["Ru", "4b", 0.5, 0.5, 0.5], ["Al", "4d", 0.75, 0.75, 0.75]]}}, "notes_on_the_results": {"notes": ["In its magnetic order, a distortion strains the crystal by up to 0.4% and shifts atoms by up to 0.07 Å, which is averaged out in the structure that is given."]}, "run_times": {"relaxation_and_ground_state": ["The learned potential PET-OMat, first guess at the structure, which DFT may not use (4 atoms): 8 s on 4 vCPUs (Intel Xeon).", "r²SCAN single point, 11 runs (spin-polarised): from 5 s (4 atoms, 6×6×6 k-mesh) to 27 s (16 atoms, 128 k-points, light settings) on 4 vCPUs, summing to 2.6 min.", "r²SCAN relaxation (4 atoms, 9×9×9 k-mesh, spin-polarised, 6 steps): 12 s on 4 vCPUs (AMD EPYC).", "r²SCAN relaxation, 4 runs (spin-polarised): from 7 s (8 atoms, 392 k-points, 6 steps) to 16 s (8 atoms, 360 k-points, 10 steps) on 16 vCPUs (AMD EPYC), summing to 40 s.", "r²SCAN single point with band energies (8 atoms, 864 k-points, bands at 213 k-points, spin-polarised): 18 s on 16 vCPUs (AMD EPYC).", "Together these used 27 vCPU-minutes."]}}